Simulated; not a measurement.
{"formula": "RbHSeO4", "space_group": "P2_12_12_1", "property": "orbital make-up of the electronic states", "method": {"name": "r²SCAN, with Löwdin's projections of the states", "program": "our DFT code", "known_error": "In our tests on 61 crystals, our DFT code and VASP agreed within 0.05 eV on a centre and 1 point on a share nine times in ten, but another choice of orbitals often changes a share by 10 to 60% of itself, and typically moves a centre by 0.1 eV, or by 0.3 for an early metal's d and 0.7 for a metal's p."}, "notes": ["Our DFT code projects the states on free atoms' orbitals, made orthogonal by Löwdin's method, and our own script averages over energy, so counts and shares are approximate.", "A shell's centre is the mean energy of the middle 80% of its filled states, over all its element's atoms, and its marks are the means around their 10% and 90% points. Its count includes its share of the bonds, so a formally empty shell has one too.", "What a shell has below the lowest energy that is counted, as in the 2s bands of N, O and F, is left out, so its count can be short.", "Energies are from the valence-band top, and states are counted down to −12 eV, or −17 for Rb 4p. A shell may have gaps between its marks, so its centre is a mean and needn't be a level. Weight in a distant band can pull a mark far out, and the centre too.", "The shares of the highest filled and the lowest empty state are means over any states that are degenerate with them. Those within 0.3 eV can differ, since a flatter band nearby can outweigh that state.", "These states are calculated without spin–orbit coupling, which would split Rb 4p and Se 4p.", "The remaining notes are on the crystal's structure and ground state.", "The gap in r²SCAN is typically 20 to 30% too narrow, by our tests."], "caution": "Some of these results are doubtful; see the notes after them.", "values": {"filled_shells": {"Rb 4p": {"electrons_per_atom": 6.0, "centre_eV": -7.59, "lower_mark_eV": -7.7, "upper_mark_eV": -7.4}, "H 1s": {"electrons_per_atom": 0.4, "centre_eV": -6.87, "lower_mark_eV": -9.8, "upper_mark_eV": -3.3}, "Se 4p": {"electrons_per_atom": 1.5, "centre_eV": -4.85, "lower_mark_eV": -7.0, "upper_mark_eV": -2.8}, "O 2p": {"electrons_per_atom": 4.9, "centre_eV": -1.88, "lower_mark_eV": -6.0, "upper_mark_eV": -0.2}}, "shares_within_0.3_eV_of_the_valence_band_top_percent": {"O 2p": 98, "the rest": 1}, "shares_within_0.3_eV_of_the_conduction_band_bottom_percent": {"O 2p": 32, "H 1s": 2, "the rest": 65}, "shares_of_the_highest_filled_state_percent": {"O 2p": 99, "the rest": 1}, "shares_of_the_lowest_empty_state_percent": {"O 2p": 29, "H 1s": 2, "the rest": 69}}, "structure": {"cell": {"a": 4.596, "b": 7.524, "c": 12.95}, "sites": [["Rb", "4a", 0.1817, 0.0493, 0.3777], ["H", "4a", 0.2176, 0.828, 0.6133], ["Se", "4a", 0.2307, 0.4613, 0.8746], ["O", "4a", 0.0166, 0.6727, 0.3299], ["O", "4a", 0.0292, 0.8202, 0.5722], ["O", "4a", 0.078, 0.5751, 0.7832], ["O", "4a", 0.1575, 0.4188, 0.4709]], "relaxed_in": "r²SCAN", "starting_structure": "a calculated one from the Materials Project"}, "ground_state": {"method": "r²SCAN", "program": "our DFT code", "energy_above_hull_meV_per_atom": 0, "magnetic_order": "none"}, "notes_on_the_results": {"notes": ["The highest energy at which Rb 4p holds most of the states is −7.47 eV, and the next band begins 0.70 eV above that.", "The rest of the states lies in shells that aren't named, such as most elements' outer s, or in no orbital, as between the atoms. At the conduction-band bottom it is so large that the named shells are a poor description. Most metals' empty p shells aren't projected on, so their neighbours' counts and shares take in part of that weight."]}, "run_times": {"this_property": ["Our DFT code, r²SCAN single point with density of states (28 atoms, 72 k-points, 480-point k-mesh for the density of states): 96 s on 16 vCPUs (AMD EPYC)."]}}